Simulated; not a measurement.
{"series": "Capture at the levels of Hg_Hf in monoclinic HfO₂", "what_changes": "the charge", "about": "These values are gathered from the members' own records, and the series may have further members that aren't given here. A pair of members is compared in the methods that have both. The methods disagree on it if two put it in opposite orders, each by more than any stated margin, and it's otherwise too close to tell if one is within that margin. Signs are counted likewise. A percentage is null where the mean size is within the margin. Agreement between methods doesn't show that they're right.", "quantities": [{"quantity": "the level above the valence band, in eV", "methods_and_checks": ["DFT, in supercells of 120 to 224 sites, with the screened hybrid HSE06, r²SCAN with 1/ε∞ of exact exchange (DD-r²SCAN), the middle-range hybrid HISS and plain r²SCAN. Each has its own band edges and its own curves, along the line between the two charges' minima. A small v is a vacancy. HSE06's levels passed their lab check, missing 55 measured ones, mostly in Si, Ge and GaN, by 0.13 eV on average (10% of the gap), while HISS's and r²SCAN's failed it. HSE06's differences within a host missed by 0.14 eV, nearly their own mean size, its only three in oxides were about 0.4 eV too shallow, and no gate oxide or silicon nitride was checked."], "members": [{"member": "(+2/+1)", "HSE06": 0.91, "DD-r²SCAN": 1.25, "HISS": 1.33, "r²SCAN": 0.35}, {"member": "(+1/0)", "HSE06": 1.06, "DD-r²SCAN": 1.44, "HISS": 1.47, "r²SCAN": 0.54}, {"member": "(0/-1)", "note": "Its own record has further notes.", "HSE06": 1.38, "DD-r²SCAN": 1.67, "HISS": 1.99, "r²SCAN": 0.2}, {"member": "(-1/-2)", "HSE06": 1.43, "DD-r²SCAN": 1.81, "HISS": 1.84, "r²SCAN": 0.92}], "agreement": {"margin": 0.03, "all methods": {"on_each_member's_sign": {"agree": 4, "disagree": 0}, "on_each_pair's_order": {"agree": 3, "disagree": 3}}, "DD-r²SCAN against HSE06": {"on_each_member's_sign": {"agree": 4, "disagree": 0}, "on_each_pair's_order": {"agree": 6, "disagree": 0}, "mean_difference": 0.348, "mean_absolute_difference_as_percent_of_the_mean_size": 29.1, "mean_absolute_difference_in_changes_between_members_as_percent_of_their_mean_size": 16.5}, "HISS against HSE06": {"on_each_member's_sign": {"agree": 4, "disagree": 0}, "on_each_pair's_order": {"agree": 5}, "mean_difference": 0.463, "mean_absolute_difference_as_percent_of_the_mean_size": 38.7, "mean_absolute_difference_in_changes_between_members_as_percent_of_their_mean_size": 32.4}, "r²SCAN against HSE06": {"on_each_member's_sign": {"agree": 4, "disagree": 0}, "on_each_pair's_order": {"agree": 4}, "mean_difference": -0.693, "mean_absolute_difference_as_percent_of_the_mean_size": 57.9, "mean_absolute_difference_in_changes_between_members_as_percent_of_their_mean_size": 109.0}}}, {"quantity": "the mean of the two charges' relaxation energies, in eV", "methods_and_checks": ["DFT, in supercells of 120 to 224 sites, with the screened hybrid HSE06, r²SCAN with 1/ε∞ of exact exchange (DD-r²SCAN), the middle-range hybrid HISS and plain r²SCAN. Each has its own band edges and its own curves, along the line between the two charges' minima. A small v is a vacancy. These missed their lab check: 20 in HSE06, mostly in GaN, were too large by 0.17 eV on average (53% of their mean), as an offset and not a factor, though changes within a host were good to 28%."], "members": [{"member": "(+2/+1)", "HSE06": 1.13, "DD-r²SCAN": 1.17, "HISS": 1.29, "r²SCAN": 0.9}, {"member": "(+1/0)", "HSE06": 1.06, "DD-r²SCAN": 1.1, "HISS": 1.21, "r²SCAN": 0.88}, {"member": "(0/-1)", "note": "Its own record has further notes.", "HSE06": 2.82, "DD-r²SCAN": 3.0, "HISS": 3.48, "r²SCAN": 2.28}, {"member": "(-1/-2)", "HSE06": 0.88, "DD-r²SCAN": 0.91, "HISS": 1.02, "r²SCAN": 0.73}], "agreement": {"margin": 0.03, "all methods": {"on_each_member's_sign": {"agree": 4, "disagree": 0}, "on_each_pair's_order": {"agree": 5, "disagree": 0}}, "DD-r²SCAN against HSE06": {"on_each_member's_sign": {"agree": 4, "disagree": 0}, "on_each_pair's_order": {"agree": 6, "disagree": 0}, "mean_difference": 0.0725, "mean_absolute_difference_as_percent_of_the_mean_size": 4.9, "mean_absolute_difference_in_changes_between_members_as_percent_of_their_mean_size": 7.6}, "HISS against HSE06": {"on_each_member's_sign": {"agree": 4, "disagree": 0}, "on_each_pair's_order": {"agree": 6, "disagree": 0}, "mean_difference": 0.278, "mean_absolute_difference_as_percent_of_the_mean_size": 18.8, "mean_absolute_difference_in_changes_between_members_as_percent_of_their_mean_size": 26.7}, "r²SCAN against HSE06": {"on_each_member's_sign": {"agree": 4, "disagree": 0}, "on_each_pair's_order": {"agree": 5, "disagree": 0}, "mean_difference": -0.275, "mean_absolute_difference_as_percent_of_the_mean_size": 18.7, "mean_absolute_difference_in_changes_between_members_as_percent_of_their_mean_size": 20.7}}}, {"quantity": "the classical barrier to capturing an electron, in eV, where the level is in the gap and the curves give one under 2.5", "methods_and_checks": ["DFT, in supercells of 120 to 224 sites, with the screened hybrid HSE06, r²SCAN with 1/ε∞ of exact exchange (DD-r²SCAN), the middle-range hybrid HISS and plain r²SCAN. Each has its own band edges and its own curves, along the line between the two charges' minima. A small v is a vacancy. These missed their lab check: half of 16 in HSE06 were 0.12 to 2.3 eV where the measured activation energy is under 0.09, so a high one doesn't show that the real capture is slow."], "members": [{"member": "(+2/+1)", "note": "HSE06's is over 2.5."}, {"member": "(+1/0)", "note": "HSE06's is over 2.5."}, {"member": "(0/-1)", "note": "Its own record has further notes. HSE06's, HISS's and r²SCAN's rest on an extended curve.", "HSE06": 0.0, "HISS": 0.0, "r²SCAN": 0.01}, {"member": "(-1/-2)", "note": "HSE06's is over 2.5."}]}, {"quantity": "the classical barrier to capturing a hole, in eV, where the level is in the gap and the curves give one under 2.5", "methods_and_checks": ["DFT, in supercells of 120 to 224 sites, with the screened hybrid HSE06, r²SCAN with 1/ε∞ of exact exchange (DD-r²SCAN), the middle-range hybrid HISS and plain r²SCAN. Each has its own band edges and its own curves, along the line between the two charges' minima. A small v is a vacancy. These missed their lab check: half of 16 in HSE06 were 0.12 to 2.3 eV where the measured activation energy is under 0.09, so a high one doesn't show that the real capture is slow."], "members": [{"member": "(+2/+1)", "HSE06": 0.01, "DD-r²SCAN": 0.01, "HISS": 0.0, "r²SCAN": 0.08}, {"member": "(+1/0)", "HSE06": 0.02, "r²SCAN": 0.01}, {"member": "(0/-1)", "note": "Its own record has further notes.", "HSE06": 0.0, "DD-r²SCAN": 0.0, "r²SCAN": 0.05}, {"member": "(-1/-2)", "note": "HISS's and r²SCAN's rest on an extended curve. In DD-r²SCAN the carrier moves to other atoms on the way to the valence band, and the curves follow it.", "r²SCAN": 0.04}]}]}